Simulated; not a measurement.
{"formula": "BaMgBiF", "space_group": "P4/nmm", "property": "point defect", "of": {"defect": "Co on Mg's site"}, "method": {"name": "DD-RSH-CAM supercell at one k-point, with the atoms held where r²SCAN+rVV10 left them after a search in PBEsol, and corrected for its size", "program": "VASP 6.6.1, with our DFT code for the band gap and the permittivities, and pydefect 0.10.1 for the correction", "known_error": "Only four levels of V to Ni in semiconductors were checked, which were 0.5 eV from measured ones on average and up to 1.2."}, "notes": ["Charges from +3 to −3 were calculated, in a supercell of 48 atoms whose images lie 10.4 Å apart. There, at one mean-value k-point, away from Γ, VASP relaxed 38 defect structures with PBEsol, and then, with r²SCAN+rVV10, the best at each charge that the defect held. A relaxation stops, often at its first step in the second functional, once it is predicted to gain under 4 meV more in the first or 8 meV in the second, and that gain is counted. One that runs out of steps may have up to 50 meV left. The size correction (after Kumagai and Oba) uses a static permittivity of 14.4 to 15.7 by axis.", "Where Co has a partly filled d or f shell, its levels are less sure, since its structures and spins come from semilocal functionals, and a hybrid too can misplace such a shell.", "Only the nearest neighbours are listed, so longer bonds may be left out.", "In our tests on seven alkali halides, DD-RSH-CAM's gap was within 0.45 eV of the measured one in five, and 0.8 and 1.3 eV too wide in the two fluorides. So this gap may be too wide, and levels may lie nearer one edge or both than is given.", "The remaining notes are on the crystal's structure and ground state.", "Without spin–orbit coupling, the gap in r²SCAN+rVV10 of a compound of Pb, Bi or Po can be far wider than the real one, as it is in PbTe and Bi₂Te₃.", "With spin–orbit coupling a gap in r²SCAN+rVV10 is usually too narrow, so it needn't be nearer the real one than the gap without."], "values": {"host_band_gap_eV": 1.71, "stable_charges": [0], "transition_levels": []}, "structure": {"origin_choice": 2, "cell": {"a": 4.656, "c": 9.748}, "sites": [["Ba", "2c", 0.25, 0.25, 0.3655], ["Mg", "2a", 0.75, 0.25, 0], ["Bi", "2c", 0.25, 0.25, 0.8156], ["F", "2b", 0.75, 0.25, 0.5]], "relaxed_in": "r²SCAN+rVV10", "starting_structure": "a calculated one, made by putting other elements into a structure from the Materials Project or the Crystallography Open Database and relaxing it with the learned potential PET-OMat"}, "ground_state": {"method": "r²SCAN+rVV10", "program": "our DFT code", "energy_above_hull_meV_per_atom": 0, "magnetic_order": "none"}, "notes_on_the_results": {"notes": ["VASP then ran DD-RSH-CAM on three of the defect's structures and on the perfect cell, with the atoms held. Those are the states that were stable in r²SCAN or might become so, with any other spin that lay lowest in PBEsol but that neither of the two could hold, and the hybrid hasn't tested any other charge. The valence-band top is the perfect cell's highest level, moved by r²SCAN's step from its k-point to the true top, and the gap of 1.7 eV is DD-RSH-CAM's by our DFT code. These values leave out spin–orbit coupling, which narrows the ground state's gap by 0.56 eV. DD-RSH-CAM's share of exact exchange falls from 100% at short range to 14% at long range, which is the inverse of the crystal's electronic permittivity, and is half way between at 0.4 Å.", "The defect is neutral at every Fermi level, with no level found in the gap. No positive state was found to be stable in the gap (though the crossing (+2/0) lies only 0.33 eV inside the valence band). No negative state was found to be stable in the gap (though the crossing (0/−1) lies only 0.32 eV inside the conduction band).", "Counting from the valence-band top, the study from r²SCAN+rVV10's energies, in HSE06's gap of 1.5 eV, has (0/−1) at 0.64 eV. That puts (0/−1) 0.86 eV below HSE06's conduction-band bottom.", "At a charge of 0, with three unpaired electrons and 99% of the atoms' spin on one Co, it has 4 Bi at 2.86 Å and 4 Mg at 3.23 Å, where Mg had 4 Bi at 2.94 Å and 4 Mg at 3.29 Å."]}, "run_times": {"this_property": ["Our DFT code, r²SCAN DFPT permittivity and Born charges with their ground state (8 atoms, 100 k-points, 500-point k-mesh for the density and further k-points of its own for the field's response): 41 s on 16 vCPUs (AMD EPYC).", "Our DFT code, RPA@r²SCAN dielectric matrix at one q-point with its ground state (8 atoms, 4 k-points, 882 empty bands, 150 eV screening cutoff): 17 s on 16 vCPUs (AMD EPYC).", "Our DFT code, DD-RSH-CAM single point (8 atoms, 64 k-points): 37 s on 16 vCPUs (AMD EPYC).", "Our DFT code, r²SCAN single point, 2 runs (8 atoms): 9 s (75 k-points) and 16 s (192 k-points) on 4 vCPUs (AMD EPYC).", "Our DFT code, r²SCAN single point with band energies, 2 runs (8 atoms, 75 k-points): 7 s (bands at 3 k-points) and 25 s (bands at 58 k-points) on 4 vCPUs (AMD EPYC).", "Our DFT code, HSE06 single point (8 atoms, 64 k-points): 24 s on 16 vCPUs (AMD EPYC).", "Our DFT code, r²SCAN single point with band energies (8 atoms, 147 k-points, bands at 4 k-points): 11 s on 4 vCPUs (AMD EPYC).", "Our DFT code, r²SCAN DFPT Γ-point phonons, permittivity and Born charges with their ground state (8 atoms, 100 k-points, 500-point k-mesh for the density and further k-points of its own for the field's response): 59 s on 16 vCPUs (AMD EPYC).", "pydefect, finite-size charge corrections, 47 runs: 2 to 3 s each on 4 vCPUs, summing to 96 s.", "Its runs, timed or not, include those on the perfect crystal, and the semilocal search for the defect's structures."]}}